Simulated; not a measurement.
{"material": "A free film of polar orthorhombic (Pca2₁) ZrO2 with (101) faces, 8 layers of cations thick, at +3% biaxial strain, bare", "series": ["A free film of polar orthorhombic (Pca2₁) ZrO2 with (101) faces, 8 layers of cations thick, bare. What changes is the strain.", "A free film of a compound in the phase polar orthorhombic (Pca2₁) with (101) faces, 8 layers of cations thick, at +3% biaxial strain, bare. What changes is the compound.", "A free film of ZrO2 with faces that come from the fluorite cube's {110}, 8 layers of cations thick, at +3% biaxial strain, bare. What changes is the phase and its face.", "A free film of polar orthorhombic (Pca2₁) ZrO2 with (101) faces, 8 layers of cations thick, at +3% biaxial strain. What changes is what cancels the polarisation's bound charge."], "method": "Plane-wave PAW DFT in VASP 6.6.1, with static nuclei and a 600 eV cutoff, on a neutral periodic film of Zr16O32 with 14 Å of vacuum and a dipole correction. It was cut from the crystal's r²SCAN+rVV10 structure (indexed on a cell of 5.273, 5.062 and 5.085 Å at 90.0°, 90.0° and 90.0°), with a face of 5.214 × 7.545 Å at 90.0°. Energies are on a 2×1 k-mesh that is shifted off Γ. Levels are on a 2×2 one with Γ, which can miss a band's edge, and so are HSE06's energies, as differences from r²SCAN+rVV10's. One-shot HSE06 is HSE06's energy and levels on r²SCAN+rVV10's orbitals, without self-consistency. There is no vibrational energy, substrate or electrode. The learned potential PET-MAD, with an electrostatic term of ours, relaxed 484 arrangements of a face on 1 cut between the layers of cations, with the inside held, and then 29 whole films. It also relaxed 28 starts made from the forms that like films take at another thickness or strain, in a smaller cell or in a like compound. With steps from PET-MAD, r²SCAN+rVV10 relaxed 4 structures, and this is the lowest that keeps the phase. The others ended -0.12, -0.15 and -0.57 eV from it. No larger cell was searched, and no other phase unless this film or a like one fell into it. Every atom was free, with no symmetry. The other functionals' values are single points on that structure and on its crystal's. By our own marks, a film keeps its phase if at most a twentieth of its middle layers' bonds break, as few are new, and as vectors they lie within 0.35 Å of the crystal's on average. A bond that moves by over 1.2 Å counts as broken.", "known_errors": ["r²SCAN+rVV10's bare surface energies, as means over Wulff shapes, against 17 measured on oxides, nearly all by calorimetry on powders: 28% off on average (our mark is 25%), and 7 are too large in size; the changes between them are 79% off (mark 50%), and 37 of 49 go the right way. This missed our marks. The measurements disagree too: monoclinic ZrO2 has 3.45 J/m² by its heat of solution (Radha et al., 2009), and 1.93 by that of adsorbing water (Drazin and Castro, 2015).", "r²SCAN+rVV10's shifts of the outer atoms, against 18 from diffraction on TiO2, Al2O3, MgO and ZnO: 64% off on average (our mark is 40%), and 12 are too large in size; 16 of 18 have the right sign. This missed our marks.", "The crystals' ionisation energies in HSE06, one-shot or self-consistent, against 9 from photoemission on oxides and GaN: 7% off on average (our mark is 10%), and 3 are too large in size; the changes between them are 71% off (mark 50%), and 24 of 27 go the right way. This missed our marks.", "A search with twice the effort, from another seed, found a lower form, by over 0.02 J/m², in 0 of 40 bare films that keep their phase. The largest gain was 0.00 J/m², or 0% of their mean surface energy.", "The records give the forms so found, but a film with no such start may have missed as much.", "In PBEsol, Quantum ESPRESSO's energies for each area differ from VASP's by 1.1% on average, in 82 of our bare films.", "On average over the 319 of our bare ZrO2 films that had both, one-shot HSE06 differs from self-consistent HSE06 by 0.2% in the energy for each area, +0.05 eV (+0.6%) in the ionisation energy and +0.12 eV (+2.4%) in the gap."], "doubts": ["Some of these results are doubtful; see the notes after them."], "thickness_at_the_crystal's_density_nm": 1.43, "r²SCAN+rVV10_phase": "Of the 81 bonds that its middle has as cut, it has broken 1, and it has made 3 new. As vectors they lie 0.31 Å from the crystal's. The coordination there is 6.4. So it keeps its phase. It is only metastable, as another film that was found lies 0.57 eV a cell (35 meV per cation) lower in r²SCAN+rVV10, at the same lattice. Of the 81 bonds that that one's middle has as cut, it has broken 10, and it has made 7 new. As vectors they lie 0.63 Å from the crystal's. The coordination there is 6.6. So it has left its phase, as it was cut. Of the compound's crystals that we calculated, each turned and strained to fit, the nearest to its middle is polar orthorhombic (Pca2₁), with the atoms a root-mean-square 0.12 Å off, and the next is non-polar orthorhombic (Pbcn), at 0.33 Å. So it may be the same phase turned or shifted.", "energies": {"about": "The film's energy over that of its crystal under the same strain, for the area of its two faces, so it's their mean.", "excess_energy_J_per_m2": {"r²SCAN+rVV10": 1.875, "r²SCAN": 1.654, "PBEsol": 1.512, "LDA": 1.691, "one-shot HSE06": 1.507, "HSE06": 1.505, "spread_as_percent_of_the_main_value": 20}, "the_compound's_usual_phase": "monoclinic (P2₁/c)", "the_film's_energy_over_that_phase's_crystal_meV_per_cation": {"r²SCAN+rVV10": 672.7, "r²SCAN": 608.7, "PBEsol": 584.7, "LDA": 658.9, "one-shot HSE06": 589.0, "HSE06": 588.3}, "its_own_crystal's_part_of_that_meV_per_cation": {"r²SCAN+rVV10": 97.3, "r²SCAN": 101.1, "PBEsol": 120.7, "LDA": 140.1, "one-shot HSE06": 126.4, "HSE06": 126.2}}, "r²SCAN+rVV10_stress": {"about": "The film's stress beyond its crystal's, as the mean of its two faces. It's positive where a face would shrink, and x is along the cell's first axis.", "excess_stress_N_per_m": {"xx": -5.39, "yy": -1.3, "xy": 0.34}, "the_crystal's_own_GPa": {"xx": 11.0, "yy": 6.55, "xy": 0.04}}, "r²SCAN+rVV10_polarisation": {"the_crystal's_bound_charge_by_formal_charges": "0.75 e on each face of the cell (31 μC/cm²), positive on the bottom", "cations'_mean_shift_against_the_anions_along_x_y_and_the_normal_A": {"in_the_crystal": [0.0, -0.168, -0.167], "in_the_film's_middle": [-0.025, -0.069, -0.009]}, "about_that_shift": "The film's is the crystal's, plus the mean change in each middle cation's offset from the centre of the 8 anions that are its nearest in the unstrained crystal.", "that_shift_in_the_middle_along_the_crystal's_as_percent_of_it": 23}, "levels_eV": {"the_top's_vacuum_over_the_bottom's": {"r²SCAN+rVV10": 0.89, "r²SCAN": 0.9, "PBEsol": 0.8, "LDA": 0.8, "HSE06": 0.97}, "about_the_edges": "Against the vacuum beside each face. The film's own edges are its last filled and first empty levels, wherever in the film they lie. The crystal's edges are those of the bulk, placed by the mean potential at the middle layers' cations, so they leave out surface states and confinement.", "the_film's_own_edges": {"r²SCAN+rVV10": {"top": {"ionisation_energy": 6.32, "electron_affinity": 2.79}, "bottom": {"ionisation_energy": 5.43, "electron_affinity": 1.9}, "gap": 3.53}, "one-shot HSE06": {"top": {"ionisation_energy": 7.07, "electron_affinity": 2.35}, "bottom": {"ionisation_energy": 6.18, "electron_affinity": 1.47}, "gap": 4.71}, "HSE06": {"top": {"ionisation_energy": 7.01, "electron_affinity": 2.49}, "bottom": {"ionisation_energy": 6.04, "electron_affinity": 1.51}, "gap": 4.52}}, "the_crystal's_edges": {"r²SCAN+rVV10": {"top": {"ionisation_energy": 6.75, "electron_affinity": 2.47}, "bottom": {"ionisation_energy": 5.86, "electron_affinity": 1.58}, "gap": 4.28}, "one-shot HSE06": {"top": {"ionisation_energy": 7.48, "electron_affinity": 1.99}, "bottom": {"ionisation_energy": 6.6, "electron_affinity": 1.1}, "gap": 5.5}, "HSE06": {"top": {"ionisation_energy": 7.46, "electron_affinity": 2.06}, "bottom": {"ionisation_energy": 6.49, "electron_affinity": 1.08}, "gap": 5.41}}}, "r²SCAN+rVV10_structure": {"about": "Coordinations are Hoppe's effective ones, with their weighted bond lengths. An anion's charge is Bader's, with its hydrogens'. A face's anions are those down to 1.2 Å under its outer layer of cations.", "space_group_within_0.05_A": "P1", "its_cut_leaves_two_like_faces": false, "the_crystal": {"coordination": 6.5, "bond_A": 2.156, "bader_charge_e": 2.68, "anions": ["4 O on 3 cations at 2.13 Å, -1.34 e", "4 O on 4 cations at 2.23 Å, -1.35 e"]}, "layers_of_cations_from_the_top": {"coordination": [4.7, 5.5, 6.6, 6.6, 6.0, 6.3, 6.3, 4.7], "bond_A": [2.048, 2.101, 2.161, 2.163, 2.13, 2.141, 2.14, 2.05], "bader_charge_e": [2.59, 2.64, 2.69, 2.69, 2.68, 2.67, 2.67, 2.58]}, "spacings_between_them_A": [1.611, 1.801, 1.713, 1.856, 1.626, 2.078, 1.265], "their_changes_from_the_crystal's_percent": [-9.8, 0.9, -4.0, 3.9, -8.9, 16.4, -29.2], "each_face's_anions_and_any_foreign_ones_inside": {"top": ["3 O on 2 cations at 1.99 Å, -1.25 e", "1 O on 3 cations at 2.17 Å, -1.35 e"], "bottom": ["2 O on 2 cations at 2.02 Å, -1.28 e", "2 O on 3 cations at 2.14 Å, -1.33 e"]}, "cell_A": [[5.214, 0.0, 0.0], [0.0, 7.545, 0.0], [0.0, 0.0, 27.2]], "fractional_positions": {"O": "0.8114 0.9695 0.7435; 0.5742 0.4771 0.7238; 0.0708 0.5594 0.7218; 0.3425 0.0698 0.7188; 0.5026 0.7533 0.6632; 0.9204 0.2035 0.6629; 0.9917 0.7933 0.6524; 0.4515 0.2763 0.6475; 0.0306 0.4769 0.6041; 0.4878 0.9865 0.5961; 0.5303 0.5418 0.5853; 0.9915 0.0567 0.5811; 0.0420 0.7517 0.5427; 0.4722 0.2444 0.5330; 0.9536 0.3354 0.5208; 0.5295 0.7954 0.5201; 0.9810 0.0062 0.4713; 0.5029 0.4986 0.4680; 0.0323 0.6021 0.4567; 0.4792 0.0427 0.4556; 0.0343 0.2831 0.4169; 0.4755 0.7498 0.4012; 0.5222 0.2987 0.3905; 0.9388 0.8592 0.3868; 0.9643 0.5359 0.3428; 0.4740 0.0139 0.3378; 0.9987 0.1284 0.3274; 0.4630 0.5425 0.3272; 0.9661 0.8066 0.2779; 0.4240 0.2588 0.2665; 0.4439 0.7962 0.2643; 0.9111 0.3993 0.2565", "Zr": "0.7805 0.7277 0.7171; 0.6580 0.2102 0.7170; 0.2837 0.5255 0.6635; 0.2185 0.0224 0.6522; 0.7568 0.2809 0.5919; 0.7369 0.7743 0.5913; 0.2381 0.5206 0.5299; 0.2672 0.0038 0.5274; 0.7133 0.2658 0.4639; 0.7485 0.7828 0.4569; 0.2686 0.5105 0.4012; 0.2039 0.0522 0.4000; 0.6865 0.7762 0.3314; 0.7078 0.3081 0.3170; 0.2479 0.0249 0.2780; 0.1676 0.5717 0.2775"}}, "notes_on_the_results": {"doubts": ["By formal charges, the crystal's polarisation and any moved ions leave over 11 μC/cm² on each face. So its energy and stress include those of the field and the changed polarisation throughout it, and aren't its faces' own.", "Any faces with which it leaves its phase are passed over, so its faces needn't be those that it has at other thicknesses.", "It may be partway to the tetragonal (P4₂/nmc) phase, whose crystal, turned and evenly strained, fits its middle better than its own does: the atoms are a root-mean-square 0.27 Å off, against 0.38.", "No barrier towards the lower film was calculated, so this one may only rest on a shoulder on the way there."]}, "run_times": ["a crystal's r²SCAN+rVV10 relaxation in VASP, with steps from PET-MAD, 11 runs (12 to 24 atoms): 274 to 1,537 s each on 16 vCPUs (AMD EPYC, Intel Xeon).", "a search of the faces with the learned potential PET-MAD, 2 runs (48 atoms): 221 to 366 s each on 16 vCPUs (AMD EPYC).", "a film's r²SCAN+rVV10 relaxation in VASP, with steps from PET-MAD, 4 runs (48 atoms): 576 to 1,314 s each on 16 vCPUs (AMD EPYC).", "relaxations with the learned potential PET-MAD, 4 runs (48 atoms): 59 to 151 s each on 8 vCPUs (AMD EPYC, Intel Xeon).", "a film's single points in VASP, in r²SCAN+rVV10, r²SCAN, PBEsol and the LDA, with Bader's charges by critic2 (48 atoms): 570 s on 16 vCPUs (AMD EPYC).", "a film's one-shot HSE06 single point in VASP, after one in r²SCAN+rVV10 (48 atoms): 980 s on 16 vCPUs (AMD EPYC).", "a film's HSE06 single point in VASP, after one in r²SCAN+rVV10 (48 atoms): 5,508 s on 32 vCPUs (AMD EPYC).", "a crystal's single points in VASP, in r²SCAN+rVV10, r²SCAN, PBEsol and the LDA, with Bader's charges by critic2, 2 runs (12 atoms): 180 to 398 s each on 8 vCPUs (AMD EPYC).", "a crystal's one-shot HSE06 single point in VASP, after one in r²SCAN+rVV10, 4 runs (12 atoms): 143 to 209 s each on 8 vCPUs (AMD EPYC, Intel Xeon).", "a crystal's HSE06 single point in VASP, after one in r²SCAN+rVV10, 4 runs (12 atoms): 1,148 to 1,369 s each on 32 vCPUs (AMD EPYC).", "a crystal's single points in VASP, in r²SCAN+rVV10, r²SCAN, PBEsol and the LDA, with Bader's charges by critic2, 2 runs (12 atoms): 179 to 240 s each on 16 vCPUs (AMD EPYC).", "a crystal's r²SCAN+rVV10 relaxation in VASP, with steps from PET-MAD, 2 runs (12 atoms): 330 to 446 s each on 8 vCPUs (Intel Xeon)."]}